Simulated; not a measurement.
{"formula": "Ba4Hf3O10", "space_group": "I4/mmm", "property": "point defect", "of": {"defect": "Er on Ba's site", "site": ["Ba", "4e", 0, 0, 0.2963]}, "method": {"name": "HSE06 supercell at one k-point, with the atoms held where r²SCAN left them after a search in PBEsol, and corrected for its size, with the 4f electrons of Er held in the core, as many as Er³⁺ has", "program": "VASP 6.6.1, with our DFT code for the band gap and the permittivities, and pydefect 0.10.1 for the correction", "known_error": "This sort of defect wasn't checked systematically, but donors' levels deeper than 0.1 eV were 0.3 eV from measured ones on average, and anion vacancies' 0.5 eV; any level at which the 4f shell of Er gains or loses an electron is missing, and so is any charge that needs one."}, "notes": ["The remaining notes are on the crystal's structure and ground state.", "The gap in r²SCAN is typically 20 to 30% too narrow, by our tests."], "caution": "Some of these results are doubtful; see the notes after them.", "structure": {"cell": {"a": 4.175, "c": 30.163}, "sites": [["Ba", "4e", 0, 0, 0.2963], ["Ba", "4e", 0, 0, 0.4312], ["Hf", "2a", 0, 0, 0], ["Hf", "4e", 0, 0, 0.1394], ["O", "4c", 0, 0.5, 0], ["O", "4e", 0, 0, 0.0693], ["O", "4e", 0, 0, 0.2082], ["O", "8g", 0, 0.5, 0.1386]], "relaxed_in": "r²SCAN", "starting_structure": "a calculated one from the Alexandria database"}, "values": {"stable_charges": null, "transition_levels": null}, "ground_state": {"method": "r²SCAN", "program": "our DFT code", "energy_above_hull_meV_per_atom": 0, "magnetic_order": "none"}, "notes_on_the_results": {"notes": ["Charges from +1 to −1 were calculated, in a supercell of 85 atoms whose images lie 9.3 Å apart. There, at one mean-value k-point, away from Γ, VASP relaxed ten defect structures with PBEsol, and then, with r²SCAN, the best at each charge that the defect held. A relaxation stops, often at its first step in the second functional, once it is predicted to gain under 4 meV more in the first or 8 meV in the second, and that gain is counted. One that runs out of steps may have up to 50 meV left. The size correction (after Kumagai and Oba) uses a static permittivity of 24 to 35 by axis. Of two sites it is on the one that is lowest at a charge of +1, by 0.60 eV in PBEsol. Its other charges were started only there, and on another site its levels may differ.", "VASP then ran HSE06 on two of the defect's structures and on the perfect cell, with the atoms held. Those are the states that were stable in r²SCAN or might become so, and the hybrid hasn't tested any other charge. The valence-band top is the perfect cell's highest level, moved by r²SCAN's step from its k-point to the true top, and the gap of 5.2 eV is HSE06's by our DFT code. These values leave out spin–orbit coupling, which narrows the ground state's gap by 0.04 eV.", "Its levels in HSE06 aren't settled, since not every run finished soundly.", "Counting from the valence-band top, the study from r²SCAN's energies, in the same gap, has (+1/−1) unsettled at 5.10 eV. Not all of that study's levels are settled.", "These further numbers aren't settled. HSE06 has only a state at a charge of +1, and so no level.", "Places off the site weren't searched at a charge of +1, and so small an ion may lie lower at one."]}, "run_times": {"this_property": ["Our DFT code, r²SCAN single point (17 atoms, 49 k-points): 12 s on 4 vCPUs (AMD EPYC).", "Our DFT code, HSE06 single point with band energies (17 atoms, 25 k-points, bands at 3 k-points): 51 s on 16 vCPUs (AMD EPYC).", "Our DFT code, r²SCAN single point with band energies (17 atoms, 81 k-points, bands at 4 k-points): 15 s on 4 vCPUs (AMD EPYC).", "Our DFT code, r²SCAN DFPT Γ-point phonons, permittivity and Born charges with their ground state (17 atoms, 49 k-points, further k-points of its own for the field's response): 48 s on 16 vCPUs (AMD EPYC).", "pydefect, finite-size charge corrections, 15 runs: 2 to 4 s each on 4 vCPUs, summing to 39 s.", "Its runs, timed or not, include those on the perfect crystal, and the semilocal search for the defect's structures."]}}